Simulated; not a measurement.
{"formula": "TiCrPd6", "space_group": "P4/mmm", "property": "magnetocrystalline anisotropy and orbital moments", "method": {"name": "r²SCAN with spin–orbit coupling, in the projected form, by second variation, summed by tetrahedra", "program": "dft", "known_error": "On 20 ferromagnetic metals in our tests, given their measured structures and orders, it had the measured easy direction for 16 and the anisotropy constant within a factor of two for 10, but another order can reverse its sign. r²SCAN has no unique form for spins that can tilt. On 60 random magnets with small cells, in the DFT code but with smearing, older PAW data and coarser k-meshes, the spin–orbit part in its multicollinear form, which we trust less, differed from the projected form's by a median of 21%, and had the other sign for 6. In the projected form, second variation came within 10% of self-consistent runs for 56 of the 58 of those that had both."}, "notes": ["In the calculated order, spins are opposed in all of the Cr–Cr pairs at 3.89 Å and in none at 5.51 Å. The real crystal's pattern can be another.", "The anisotropy is for 0 K, and includes the dipolar energy. We haven't tested the orbital moments against measurements.", "The remaining notes are on the crystal's structure and ground state.", "r²SCAN puts the magnetic metals Cr, Fe and Co too low in energy beside many of their compounds, so one that has been made can seem unstable, most of all where that element is among its competing phases.", "r²SCAN can give a metal moments that are too large, or that the real one lacks, and can choose the wrong order."], "caution": "Some of these results are doubtful; see the notes after them.", "structure": {"cell": {"a": 3.894, "c": 7.817}, "sites": [["Ti", "1a", 0, 0, 0], ["Cr", "1b", 0, 0, 0.5], ["Pd", "1c", 0.5, 0.5, 0], ["Pd", "1d", 0.5, 0.5, 0.5], ["Pd", "4i", 0, 0.5, 0.2447]], "relaxed_in": "r²SCAN", "starting_structure": "a calculated one from the Alexandria database"}, "values": {"anisotropy_constant_MJ_per_m3": 0.069, "anisotropy_energy_meV_per_magnetic_atom": 0.051, "easy_axis": "c", "direction_is_clear_of_the_k_point_error": true, "orbital_moments_μB": {"spins along c": {"Cr": -0.011}, "spins along a": {"Cr": -0.005}}}, "ground_state": {"method": "r²SCAN", "program": "dft", "energy_above_hull_meV_per_atom": 2, "magnetic_order": "antiferromagnetic"}, "notes_on_the_results": {"notes": ["Spin–orbit coupling is added to the collinear state by second variation. In r²SCAN the spin moments within atomic spheres are Cr ±3.51 μB.", "The easy axis is c. Spins at right angles to it, along a, cost 0.051 meV per magnetic atom more, so K = 0.069 MJ/m³, to within about 0.014 from the k-points and how they are summed.", "In meV per magnetic atom, the energy along a less that along c is made of +0.041 from spin–orbit coupling in second variation with smearing, −0.013 from removing the smearing and +0.023 from the dipolar fields between the atoms (without a sample's shape). Half the change in each element's spin–orbit energy is Ti +0.018, Cr +0.096, Pd −0.059. That splits what two elements cause together equally between them, and would add up to the first part if second order were exact.", "Orbital moments are means over a site's atoms, projected on orthogonalised (Löwdin) atomic orbitals, in second variation, and positive where parallel to the atom's spin.", "The elements' parts nearly cancel, so second variation may be far off a self-consistent result.", "The dipolar part is summed over the spin density of the run without spin–orbit coupling. It leaves out each atom's field on itself, taking an atom to be all the points that lie nearest to it. With touching spheres as the atoms, it would be +0.0228 meV per magnetic atom, in place of +0.0229.", "In its projected form, r²SCAN sees the spin density only along the direction that is being tested, so a tilt of the spins away from that direction has no exchange field.", "The finest k-mesh has 1,944 points. The directions' energies are summed on it by tetrahedra, which have no smearing but converge more slowly with the k-mesh. The density, the spin and orbital moments and the elements' shares have a Gaussian smearing of 0.1 eV. The PAW data and the cutoff, of 528 eV, are the defaults of the DFT code."]}, "run_times": {"this_property": ["r²SCAN single point (16 atoms, 243 k-points, spin-polarised): 42 s on 8 vCPUs (Intel Xeon).", "NumPy and SciPy, dipolar sum over the spin density: 10 s on 8 vCPUs (Intel Xeon).", "r²SCAN single point with force-theorem magnetic anisotropy, continued from the converged state (16 atoms, 243 k-points, 1,944-point k-mesh for the non-self-consistent bands, spin-polarised): 8.3 min on 8 vCPUs (Intel Xeon).", "Together these used 73 vCPU-minutes."]}}